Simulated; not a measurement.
{"series": "The size of Hf on a site of Ta in metals", "what_changes": "the host", "about": "These values are gathered from the members' own records, and the series may have further members that aren't given here. A pair of members is compared in the methods that have both. The methods disagree on it if two put it in opposite orders, each by more than any stated margin, and it's otherwise too close to tell if one is within that margin. Signs are counted likewise. A percentage is null where the mean size is within the margin. Agreement between methods doesn't show that they're right.", "quantities": [{"quantity": "the relaxation volume, in Å³", "methods_and_checks": ["Plane-wave PAW DFT, from supercells' stresses, with each method on its own lattice. On about 4×4×4 k-points the main method (PBEsol, or RPBE in Fe, Co and Ni) missed 63 measured volumes of solutes and vacancies in elemental metals by just over 25% of their mean size on average, with every clear sign right, which narrowly fails a mark that was set beforehand. It was worst in iron and for both vacancies that were checked, whose contractions came out about twice the measured ones. No compound was checked. The series' departures from straight lines depend on the k-mesh, and are unsure."], "members": [{"member": "WC-type TaN", "PBEsol": 2.1, "r²SCAN": 2.4, "RPBE": 2.5}, {"member": "rock-salt TaC", "PBEsol": 2.1, "r²SCAN": 2.3, "RPBE": 2.4}], "agreement": {"margin": 0.7, "all methods": {"on_each_member's_sign": {"agree": 2, "disagree": 0}, "on_each_pair's_order": {"agree": 0, "disagree": 0, "too_close_to_tell": 1}}, "r²SCAN against PBEsol": {"on_each_member's_sign": {"agree": 2, "disagree": 0}, "on_each_pair's_order": {"agree": 0, "disagree": 0, "too_close_to_tell": 1}, "mean_difference": 0.25, "mean_absolute_difference_as_percent_of_the_mean_size": 11.9, "mean_absolute_difference_in_changes_between_members_as_percent_of_their_mean_size": null}, "RPBE against PBEsol": {"on_each_member's_sign": {"agree": 2, "disagree": 0}, "on_each_pair's_order": {"agree": 0, "disagree": 0, "too_close_to_tell": 1}, "mean_difference": 0.35, "mean_absolute_difference_as_percent_of_the_mean_size": 16.7, "mean_absolute_difference_in_changes_between_members_as_percent_of_their_mean_size": null}}}]}